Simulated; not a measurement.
{"formula": "Ca2Fe2O5", "space_group": "Pnma", "property": "the elastic constants, and the bulk, shear and Young's moduli", "method": {"name": "small strains, starting from the crystal as relaxed in vdW-DF3-opt2", "program": "VASP 6.6.1", "run_in": "vdW-DF3-opt2", "as_run": ["VASP strained the relaxed crystal, in vdW-DF3-opt2."], "in_general": "The cell is strained slightly along each independent direction, its atoms are relaxed, and the elastic constants are read from the stresses, in the ground state's own method and magnetic order. The moduli are Hill's means for a dense polycrystal at 0 K. They say how a perfect crystal gives at first, and nothing of when it yields or breaks. Our DFT code, VASP or ABINIT gives the forces and stresses, and our own scripts fit the constants to them. Outside our DFT code they also relax the atoms, and they correct VASP's stress for its cutoff."}, "notes": ["VASP strained the relaxed crystal, in vdW-DF3-opt2."], "structure": {"cell": {"a": 5.416, "b": 14.676, "c": 5.535}, "sites": [["Ca", "8d", 0.0316, 0.1097, 0.4823], ["Fe", "4a", 0, 0, 0], ["Fe", "4c", 0.0535, 0.25, 0.9398], ["O", "4c", 0.3959, 0.25, 0.8682], ["O", "8d", 0.0284, 0.6402, 0.9225], ["O", "8d", 0.2241, 0.5192, 0.2746]], "relaxed_in": "vdW-DF3-opt2", "starting_structure": "a measured one from the Crystallography Open Database"}, "values": {"bulk_modulus_in_GPa": 128, "shear_modulus_in_GPa": 50, "Young's_modulus_in_GPa": 132}, "notes_on_the_results": {"notes": ["Elastic constants in GPa (atoms relaxed under strains of about 1%, x along a and y in the plane of a and b): C₁₁ = 185, C₁₂ = 94.4, C₁₃ = 91.4, C₂₂ = 192, C₂₃ = 105, C₃₃ = 199, C₄₄ = 59.6, C₅₅ = 39.6, C₆₆ = 57.2.", "A polycrystal, by Hill's mean: bulk modulus 128 GPa, shear modulus 49.8 GPa, Young's modulus 132 GPa, Poisson's ratio 0.33."]}, "run_times": {"this_calculation": ["The learned potential PET-OMat, finite-difference Hessian to precondition DFT's relaxation, 7 runs (36 atoms): 15 to 19 s each on 4 vCPUs (AMD EPYC), summing to 2.0 min.", "VASP, vdW-DF3-opt2 relaxation in a fixed cell for the elastic constants, 7 runs (36 atoms, 400 k-points, spin-polarised): from 3.7 h (3 steps) to 10 h (9 steps) on 32 vCPUs, summing to 41 h.", "VASP, vdW-DF3-opt2 single point for the elastic constants (36 atoms, 400 k-points, spin-polarised): 2.4 h on 32 vCPUs (AMD EPYC).", "Together these used 1372 vCPU-hours."]}}